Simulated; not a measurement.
{"formula": "Hf2CuGa3", "space_group": "R-3m", "property": "optical response and colour of a metal", "method": {"name": "r²SCAN", "program": "dft", "known_error": "In our tests on 21 metals, its reflectance near 633 nm missed the measured one by 4 percentage points in the median, but by 19 to 28 in copper, TiN and AuAl₂, and in an earlier test by 38 in VN."}, "notes": ["The spectrum is that of independent particles, without local fields or spin–orbit coupling. The free electrons' damping isn't calculated, but taken as 0.1 eV. The transitions between bands are smeared by 0.1 eV, and their lifetimes, which would smooth peaks and dips, are left out.", "A reflectance is a flat surface's at normal incidence, and the colour is that of its mirror reflection in daylight. They and ε are means over polarisations. The film is free-standing and has that mean ε, and the sunlight is AM1.5G. The sphere is far smaller than the wavelength, and a value for a range is a mean over photon energy.", "The lowest plasmon is taken as the first energy at which ε₁ rises through zero with an ε₂ under 2, or under 5 if that zero is sharp. The strongest peak of energy loss can lie far higher. Over 8 eV ε₁ often grazes zero, so the plasmon can be many eV wide, and another zero could have counted. Its energy hasn't been tested against measurement."], "values": {"unscreened_plasma_energy_of_free_electrons_eV": 3.75, "least_unscreened_plasma_energy_over_polarisations_eV": 3.43, "polarisation_of_plasmon_and_onset": "across c", "lowest_plasmon_eV": 16.1, "interband_onset_eV": null, "reflectance_percent": {"450 nm": 47, "550 nm": 49, "633 nm": 50, "650 nm": 51}, "permittivity_at_633_nm": {"ε1": 3.4, "ε2": 19}, "interband_ε2": {"0.5 eV": 48, "0.75 eV": 51, "1 eV": 34, "1.25 eV": 20, "1.5 eV": 24, "2 eV": 18, "3 eV": 18, "5 eV": 14}, "colour_CIELAB": {"L*": 75, "a*": 0, "b*": 1, "C*": 1}, "sunlight_absorbed_by_an_opaque_piece_percent": 46, "daylight_through_a_10_nm_film_percent": 24, "width_of_hyperbolic_range_eV": 0.0, "absorption_of_a_small_sphere_in_water_um2_per_um3": {"400 to 700 nm": 12, "700 to 1350 nm": 5.3}, "mean_interband_ε2_from_800_to_2500_nm": 35}, "structure": {"cell": {"a": 5.194, "c": 12.318}, "sites": [["Hf", "6c", 0, 0, 0.3747], ["Cu", "3a", 0, 0, 0], ["Ga", "9d", 0.5, 0, 0.5]], "relaxed_in": "r²SCAN", "starting_structure": "a guess, made by putting other elements into another crystal's structure, and relaxing or resizing it with learned potentials"}, "ground_state": {"method": "r²SCAN", "program": "dft", "energy_above_hull_meV_per_atom": 40, "magnetic_order": "none"}, "notes_on_the_results": {"notes": ["The free electrons' plasma energy is 3.75 eV (3.9 across c and 3.4 along c). The plasmon is given for light polarised across c, where the crystal conducts best. That polarisation's ε₁ first rises through zero at 0.51 eV, but with an ε₂ of 58 that is too damped to count as a plasmon. The lowest zero that is sharp, or has little loss, is the plasmon at 16.10 eV.", "Up to 8 eV, the mean ε₂ of the transitions between bands has a local peak of 54 at 0.7 eV. For light polarised across c, the ε₂ of the transitions between bands is already over 1 at 0.3 eV, the lowest energy that is looked at, so no onset is given. A clear window, in which it stays under 1 just above the plasmon, is looked for only where the plasmon lies under 5 eV.", "At 633 nm, depending on the polarisation, it reflects 51% across c and 49% along c, a contrast of 3 points by the unrounded values.", "The absorption of a small sphere of it in water has no strong, clear peak between 0.5 and 5 eV, but rises to 40 μm² per μm³ by 5 eV. The sphere's plasmon needs ε₁ near −3.5 and a small ε₂.", "From 1.09 eV to 1.23 eV, ε₁ is negative for one polarisation and positive for another, and that is the widest of several such stretches. But to count as hyperbolic it has to be larger in size than ε₂ in both, and no such range is 0.05 eV wide. Within that stretch it comes nearest at 1.16 eV, where ε is −5.5 + 23i across c and 4.6 + 19i along c.", "The remaining notes are on the crystal's structure and ground state.", "The crystal lies 40 meV per atom above another structure of this formula, one from the Materials Project in space group Cm."]}, "run_times": {"this_property": ["r²SCAN single point with independent-particle optics (6 atoms, 676 k-points, 338-point k-mesh for the optics, 96 bands, k·p interpolation between the k-points): 73 s on 4 vCPUs (Intel Xeon)."]}}